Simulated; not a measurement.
{"formula": "CsNaC2", "space_group": "Pbcm", "property": "Bader charges", "method": {"name": "r²SCAN, with Bader's analysis of the density", "program": "our DFT code", "known_error": "In our tests on over 100 crystals, our DFT code's and VASP's mean charges of an element differed by 0.01 e in the median, and by about 0.3 e at most, in perchlorates, where our DFT code's match a calculation with all the electrons."}, "notes": ["Sites are numbered by element in the order of the structure's list, and are given only where an element's atoms differ by 0.05 e or more.", "A Bader charge is not an oxidation state: in a salt it's usually smaller, and in an alloy it also counts how the atoms share the space.", "Our own script averages the atoms' charges, and gives any maximum of the density on a bond between two like atoms of a non-metal or metalloid to those atoms.", "The remaining notes are on the crystal's structure and ground state.", "The gap in r²SCAN is typically 20 to 30% too narrow, by our tests."], "structure": {"cell": {"a": 8.304, "b": 6.912, "c": 6.521}, "sites": [["Cs", "4d", 0.1562, 0.0417, 0.25], ["Na", "4c", 0.5398, 0.25, 0], ["C", "4d", 0.2483, 0.562, 0.25], ["C", "4d", 0.373, 0.459, 0.25]], "relaxed_in": "r²SCAN", "starting_structure": "a calculated one from the Materials Project"}, "values": {"mean_charges_e": {"Cs": 0.8, "Na": 0.84, "C": -0.82}, "charges_of_unlike_sites_e": {"C1": -0.77, "C2": -0.87}, "mean_basin_volumes_Å3": {"Cs": 39.1, "Na": 9.5, "C": 22.4}}, "ground_state": {"method": "r²SCAN", "program": "our DFT code", "energy_above_hull_meV_per_atom": 167, "magnetic_order": "none"}, "run_times": {"this_property": ["Our DFT code, r²SCAN single point with Bader charges (16 atoms, 96 k-points): 20 s on 4 vCPUs (AMD EPYC)."]}}